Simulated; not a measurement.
{"formula": "AcRhSnO6", "space_group": "P-31c", "property": "electric field gradients and quadrupole couplings", "method": {"name": "r²SCAN", "program": "dft", "known_error": "In our tests on 74 crystals, none a known magnet or with a U, 83 quadrupole couplings lay typically 10% from the measured ones, but small ones can be far off, and in four salts with nearly degenerate d orbitals Fe's Mössbauer splittings were mostly 1.6 to 3 times too large."}, "notes": ["The gradients are for atoms at rest. Vzz is the tensor's principal value of largest size. A coupling is the size of eQVzz/h, for the isotope's tabulated quadrupole moment Q (Stone, IAEA, INDC(NDS)-0833, 2021).", "Spin–orbit coupling is left out, which can move the gradients at and beside Sn. In our tests it moved some heavy elements' by next to nothing, and Bi's in Bi₂Se₃ by over half.", "We haven't compared a gradient at Ac with measurement, so the known error doesn't cover it.", "The gradients are those of the magnetic state, whose order, uneven filling of the orbitals or slight distortion can give a site a gradient or an asymmetry that the structure's symmetry forbids. Where it makes a site's atoms differ, the largest is given. An NQR line leaves out the hyperfine field of that order, which would split it.", "The remaining notes are on the crystal's structure and ground state.", "Without a U, r²SCAN can turn an insulating oxide or halide with moments into a metal.", "The magnetic orders were compared without spin–orbit coupling, which is strong on Rh, and can change which is lowest.", "r²SCAN can give a metal moments that are too large, or that the real one lacks, and can choose the wrong order."], "caution": "Some of these results are doubtful; see the notes after them.", "structure": {"cell": {"a": 5.316, "c": 10.703}, "sites": [["Rh", "2c", "1/3", "2/3", 0.25], ["Ac", "2b", 0, 0, 0], ["Sn", "2d", "2/3", "1/3", 0.25], ["O", "12i", 0.0147, 0.3834, 0.1456]], "relaxed_in": "r²SCAN", "starting_structure": "a calculated one from the Alexandria database"}, "values": {"sites": {"Rh": {"Vzz_1e21_V_per_m2": -16.5, "asymmetry": 0.0}, "Ac": {"Vzz_1e21_V_per_m2": -14.3, "asymmetry": 0.0}, "Sn": {"Vzz_1e21_V_per_m2": 4.26, "asymmetry": 0.0}, "O": {"Vzz_1e21_V_per_m2": 7.02, "asymmetry": 0.65, "Vzz_axis": "at 15° to its shortest bond (to Rh)", "isotope": "17O", "quadrupole_coupling_size_MHz": 4.34, "highest_NQR_line_MHz": 1.22}}}, "ground_state": {"method": "r²SCAN", "program": "dft", "energy_above_hull_meV_per_atom": 81, "magnetic_order": "ferromagnetic", "kind_of_order_is_decided_in_this_method": false}, "notes_on_the_results": {"notes": ["By Löwdin's projections, O's p orbital along the axis of Vzz holds 1.53 electrons, and the two across it 1.69 each on average. These counts move charge from anions to cations, so they compare only between sites with like neighbours, and to about 0.03 electron. In our tests an imbalance of under 0.2 electron followed the gradient poorly.", "At Rh, Ac and Sn, a coarser mesh of k-points may change the gradient by up to a quarter, or by 0.04 × 10²¹ V/m² where it is small.", "The remaining notes are on the crystal's structure and ground state.", "The magnetic order is undecided, since the lowest states are too close to rank with confidence.", "The Rh ions lie on a symmetry axis and, by a rough count from the net moment, may have their d level partly filled, and no run started from a Jahn–Teller distortion that alternates from ion to ion. So r²SCAN could have missed a gap that needs such a distortion, or an order of the orbitals or charges."]}, "run_times": {"this_property": ["r²SCAN single point with electric field gradients, 2 runs (18 atoms, spin-polarised): 52 s (500 k-points) and 63 s (726 k-points) on 16 vCPUs (Intel Xeon).", "r²SCAN single point (18 atoms, 600 k-points, spin-polarised): 85 s on 16 vCPUs (Intel Xeon).", "Together these used 53 vCPU-minutes."]}}